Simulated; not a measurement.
{"formula": "C14H20Se4", "space_group": "P2_1/c", "property": "orbital make-up of the electronic states", "method": {"name": "r²SCAN+rVV10, with Löwdin's projections of the states", "program": "our DFT code", "known_error": "In our tests on 61 crystals, our DFT code and VASP agreed within 0.05 eV on a centre and 1 point on a share nine times in ten, but another choice of orbitals often changes a share by 10 to 60% of itself, and typically moves a centre by 0.1 eV, or by 0.3 for an early metal's d and 0.7 for a metal's p."}, "notes": ["Our DFT code projects the states on free atoms' orbitals, made orthogonal by Löwdin's method, and our own script averages over energy, so counts and shares are approximate.", "A shell's centre is the mean energy of the middle 80% of its filled states, over all its element's atoms, and its marks are the means around their 10% and 90% points. Its count includes its share of the bonds, so a formally empty shell has one too.", "Energies are from the valence-band top, and states are counted down to −12 eV, or −17 for C 2p and Se 4p. A shell may have gaps between its marks, so its centre is a mean and needn't be a level. Weight in a distant band can pull a mark far out, and the centre too.", "The shares of the highest filled and the lowest empty state are means over any states that are degenerate with them. Those within 0.3 eV can differ, since a flatter band nearby can outweigh that state.", "The rest of the states lies in shells that aren't named, such as most elements' outer s, or in no orbital, as between the atoms.", "These states are calculated without spin–orbit coupling, which would split Se 4p.", "The remaining notes are on the crystal's structure and ground state.", "In a crystal of molecules, the gap in r²SCAN+rVV10 was typically 35 to 45% narrower than by G₀W₀ in our tests."], "structure": {"cell": {"a": 4.494, "b": 17.211, "c": 10.164, "beta": 89.75}, "sites": [["C", "4e", 0.0193, 0.1929, 0.5032], ["C", "4e", 0.0368, 0.0758, 0.3575], ["C", "4e", 0.0492, 0.533, 0.6932], ["C", "4e", 0.2179, 0.1319, 0.4416], ["C", "4e", 0.2337, 0.0202, 0.2788], ["C", "4e", 0.4535, 0.6622, 0.6986], ["C", "4e", 0.4115, 0.2041, 0.725], ["H", "4e", 0.0875, 0.7291, 0.0713], ["H", "4e", 0.0951, 0.0717, 0.7506], ["H", "4e", 0.1002, 0.6093, 0.2111], ["H", "4e", 0.0905, 0.0003, 0.8749], ["H", "4e", 0.1178, 0.5428, 0.08], ["H", "4e", 0.1508, 0.6684, 0.9323], ["H", "4e", 0.3363, 0.0997, 0.5183], ["H", "4e", 0.3711, 0.5147, 0.8455], ["H", "4e", 0.3872, 0.054, 0.2173], ["H", "4e", 0.3877, 0.1602, 0.3806], ["Se", "4e", 0.2386, 0.2299, 0.1093], ["Se", "4e", 0.2882, 0.6, 0.5754]], "relaxed_in": "r²SCAN+rVV10", "starting_structure": "a measured one from the Crystallography Open Database"}, "values": {"filled_shells": {"C 2p": {"electrons_per_atom": 3.2, "centre_eV": null, "lower_mark_eV": null, "upper_mark_eV": -2.2}, "H 1s": {"electrons_per_atom": 0.7, "centre_eV": -5.72, "lower_mark_eV": -10.5, "upper_mark_eV": -3.2}, "Se 4p": {"electrons_per_atom": 4.0, "centre_eV": -3.34, "lower_mark_eV": -8.1, "upper_mark_eV": -0.3}}, "shares_within_0.3_eV_of_the_valence_band_top_percent": {"Se 4p": 65, "C 2p": 31, "H 1s": 2, "the rest": 2}, "shares_within_0.3_eV_of_the_conduction_band_bottom_percent": {"C 2p": 50, "Se 4p": 24, "H 1s": 4, "the rest": 22}, "shares_of_the_highest_filled_state_percent": {"Se 4p": 67, "C 2p": 30, "H 1s": 1, "the rest": 2}, "shares_of_the_lowest_empty_state_percent": {"C 2p": 49, "Se 4p": 23, "H 1s": 5, "the rest": 23}}, "ground_state": {"method": "r²SCAN+rVV10", "program": "our DFT code", "energy_above_hull_meV_per_atom": 239, "magnetic_order": "none"}, "notes_on_the_results": {"notes": ["Part of C 2p lies far down, among the s bands, which pull its lower mark down to −11.4 eV, and can pull its centre too, which comes out at −5.42 eV, so neither is given as a value.", "The remaining notes are on the crystal's structure and ground state.", "Its volume ends 5% smaller than in the measured structure from which it began. The calculation leaves out thermal and zero-point expansion."]}, "run_times": {"this_property": ["Our DFT code, r²SCAN+rVV10 single point with density of states (76 atoms, 54 k-points, 312-point k-mesh for the density of states): 9.3 min on 16 vCPUs (Intel Xeon)."]}}